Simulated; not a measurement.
{"formula": "Er2ReC2", "space_group": "Pnma", "property": "electric field gradients and quadrupole couplings", "method": {"name": "r²SCAN", "program": "our DFT code", "known_error": "In our tests on 74 crystals, 83 quadrupole couplings of various elements lay typically 10% from the measured ones, and within 25% four times in five, though small ones can be far off."}, "notes": ["The gradients are for atoms at rest. Vzz is the tensor's principal value of largest size. A coupling is the size of eQVzz/h, for the isotope's tabulated quadrupole moment Q (Stone, IAEA, INDC(NDS)-0833, 2021). A site's number counts its element's sites in the structure's order. The gradients are calculated with harder PAW data than usual, which can change the gradients at elements other than Re by about a tenth.", "Spin–orbit coupling is left out, which can move the gradients at and beside Re. In our tests it moved some heavy elements' by next to nothing, and Bi's in Bi₂Se₃ by over half.", "In our tests on five metals of lanthanides with 4f in the core, each relaxed in both codes, our DFT code's and VASP's gradients at atoms other than the lanthanide and Pt differed by up to a quarter, and small ones and their asymmetries by more.", "Any hyperfine field from the 4f moments of Er is left out.", "The remaining notes are on the crystal's structure and ground state.", "Er is calculated as trivalent, with its 4f electrons held in the core, so their moment and levels are left out. Its PAW file is pslibrary's, regenerated with an added f projector that was set by agreement with VASP.", "The ground state's values with spin–orbit coupling are our DFT code's without it, plus the changes that VASP finds in r²SCAN, since our DFT code can't add it with our PAW files that hold 4f electrons in the core."], "caution": "Some of these results are doubtful; see the notes after them.", "structure": {"cell": {"a": 6.504, "b": 5.042, "c": 9.755}, "sites": [["Er", "4c", 0.0343, 0.25, 0.2164], ["Er", "4c", 0.1783, 0.25, 0.5571], ["Re", "4c", 0.2189, 0.25, 0.8673], ["C", "4c", 0.3238, 0.25, 0.0505], ["C", "4c", 0.4511, 0.25, 0.7409]], "relaxed_in": "r²SCAN", "starting_structure": "a calculated one from the Materials Project"}, "values": {"sites": {"Er1": {"Vzz_1e21_V_per_m2": null}, "Er2": {"Vzz_1e21_V_per_m2": null}, "Re": {"Vzz_1e21_V_per_m2": -46.4, "asymmetry": 0.66, "Vzz_axis": "at 21° to its shortest bond (to C)", "isotope": "187Re", "quadrupole_coupling_size_MHz": 2175, "highest_NQR_line_MHz": 609}, "C1": {"Vzz_1e21_V_per_m2": -2.53, "asymmetry": 0.46}, "C2": {"Vzz_1e21_V_per_m2": -2.74, "asymmetry": 0.87}}}, "ground_state": {"method": "r²SCAN", "program": "our DFT code", "energy_above_hull_meV_per_atom": 0, "magnetic_order_without_4f_moments": "none"}, "notes_on_the_results": {"notes": ["In 10²¹ V/m², Vzz comes out as +18.0 (asymmetry 0.61) at Er1 and +8.97 (asymmetry 0.20) at Er2. That isn't given as a value, since the 4f electrons are frozen as a round shell, which leaves out their own gradient.", "By Löwdin's projections, Re's d orbitals hold 5.71 electrons, and dxy + dx²−y² − (dxz + dyz)/2 − dz² is +0.26, with z along the axis of Vzz. These counts move charge from anions to cations, so they compare only between sites with like neighbours, and to about 0.03 electron. A positive imbalance makes Vzz more positive, but uneven p orbitals, which aren't counted, often outweigh it.", "At C1 and C2, a coarser mesh of k-points may change the gradient by up to a quarter, or by 0.04 × 10²¹ V/m² where it is small.", "Where the asymmetry is near 1, Vzz's sign and axis say little."]}, "run_times": {"this_property": ["Our DFT code, r²SCAN single point with electric field gradients, 2 runs (20 atoms, 800 eV cutoff): 32 s (288 k-points) and 71 s (600 k-points) on 16 vCPUs (AMD EPYC).", "Our DFT code, r²SCAN single point (20 atoms, 288 k-points): 34 s on 16 vCPUs (AMD EPYC).", "Together these used 37 vCPU-minutes."]}}